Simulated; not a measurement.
{"series": "Planar faults in PtAl2 (fluorite)", "what_changes": "the fault", "about": "These values are gathered from the members' own records, and the series may have further members that aren't given here. A pair of members is compared in the methods that have both. The methods disagree on it if two put it in opposite orders, each by more than any stated margin, and it's otherwise too close to tell if one is within that margin. Signs are counted likewise. A percentage is null where the mean size is within the margin. Agreement between methods doesn't show that they're right.", "quantities": [{"quantity": "the specific resistance at 300 K, in fΩ m²", "methods_and_checks": ["Plane-wave DFT, of a sharp fault that r²SCAN relaxed. A resistance is from the Landauer transmission, and leaves out the perfect crystals' ballistic one. We found no usable measurement of the resistance of a boundary or fault in such a compound. On elemental metals' clean boundaries this method missed its lab check, as in earlier studies, since real polycrystals resisted up to several times as much. These energies haven't been compared with measurements."], "members": [{"member": "Al-rich antiphase boundary on (1 1 1), with the vector 1/2[1 0 0]", "r²SCAN": 0.592, "PBEsol": 0.567, "LAK": 0.579, "PBEsol+SOC": 0.706}, {"member": "Pt-rich antiphase boundary on (1 1 1), with the vector 1/2[1 0 0]", "r²SCAN": 0.817, "PBEsol": 0.742, "LAK": 0.862, "PBEsol+SOC": 0.905}, {"member": "antiphase boundary on (0 0 1), with the vector 1/2[1 0 0]", "r²SCAN": 0.499, "PBEsol": 0.464, "LAK": 0.506, "PBEsol+SOC": 0.511}, {"member": "antiphase boundary on (0 1 1), with the vector 1/2[1 0 0]", "r²SCAN": 0.872, "PBEsol": 0.8, "LAK": 0.89, "PBEsol+SOC": 0.919}], "agreement": {"margin": 0.03, "all methods": {"on_each_member's_sign": {"agree": 4, "disagree": 0}, "on_each_pair's_order": {"agree": 5, "disagree": 0, "too_close_to_tell": 1}}, "PBEsol against r²SCAN": {"on_each_member's_sign": {"agree": 4, "disagree": 0}, "on_each_pair's_order": {"agree": 6, "disagree": 0}, "mean_difference": -0.0517, "mean_absolute_difference_as_percent_of_the_mean_size": 7.4, "mean_absolute_difference_in_changes_between_members_as_percent_of_their_mean_size": 13.9}, "LAK against r²SCAN": {"on_each_member's_sign": {"agree": 4, "disagree": 0}, "on_each_pair's_order": {"agree": 5, "disagree": 0, "too_close_to_tell": 1}, "mean_difference": 0.0143, "mean_absolute_difference_as_percent_of_the_mean_size": 3.0, "mean_absolute_difference_in_changes_between_members_as_percent_of_their_mean_size": 13.8}, "PBEsol+SOC against r²SCAN": {"on_each_member's_sign": {"agree": 4, "disagree": 0}, "on_each_pair's_order": {"agree": 5, "disagree": 0, "too_close_to_tell": 1}, "mean_difference": 0.0653, "mean_absolute_difference_as_percent_of_the_mean_size": 9.4, "mean_absolute_difference_in_changes_between_members_as_percent_of_their_mean_size": 25.8}}}, {"quantity": "the energy, in J/m²", "methods_and_checks": ["Plane-wave DFT, of a sharp fault that r²SCAN relaxed. A resistance is from the Landauer transmission, and leaves out the perfect crystals' ballistic one. We found no usable measurement of the resistance of a boundary or fault in such a compound. On elemental metals' clean boundaries this method missed its lab check, as in earlier studies, since real polycrystals resisted up to several times as much. These energies haven't been compared with measurements."], "members": [{"member": "antiphase boundary on (0 0 1), with the vector 1/2[1 0 0]", "r²SCAN": 0.486, "PBEsol": 0.439, "RPBE": 0.458}, {"member": "antiphase boundary on (0 1 1), with the vector 1/2[1 0 0]", "r²SCAN": 0.459, "PBEsol": 0.414, "RPBE": 0.449}], "agreement": {"margin": 0.02, "all methods": {"on_each_member's_sign": {"agree": 2, "disagree": 0}, "on_each_pair's_order": {"agree": 0, "disagree": 0, "too_close_to_tell": 1}}, "PBEsol against r²SCAN": {"on_each_member's_sign": {"agree": 2, "disagree": 0}, "on_each_pair's_order": {"agree": 1, "disagree": 0}, "mean_difference": -0.046, "mean_absolute_difference_as_percent_of_the_mean_size": 9.7, "mean_absolute_difference_in_changes_between_members_as_percent_of_their_mean_size": 7.4}, "RPBE against r²SCAN": {"on_each_member's_sign": {"agree": 2, "disagree": 0}, "on_each_pair's_order": {"agree": 0, "disagree": 0, "too_close_to_tell": 1}, "mean_difference": -0.019, "mean_absolute_difference_as_percent_of_the_mean_size": 4.0, "mean_absolute_difference_in_changes_between_members_as_percent_of_their_mean_size": 66.7}}}]}